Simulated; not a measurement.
{"formula": "LaAgZnAs2", "space_group": "P3m1", "property": "band gap", "method": {"name": "HSE06, without phonons or spin–orbit coupling, but for the values that name the coupling", "program": "dft", "known_error": "In our tests on 80 compounds of Cu or Ag, HSE06 missed the measured gap by 0.35 eV on average, and was usually too narrow."}, "values": {"band_gap_eV": 0.79, "gap_type": "direct", "valence_top_at": "Γ", "conduction_bottom_at": "Γ", "least_direct_gap_eV": 0.79, "band_gap_with_spin_orbit_eV": 0.73}, "structure": {"cell": {"a": 4.334, "c": 7.013}, "sites": [["La", "1a", 0, 0, 0], ["Ag", "1b", "1/3", "2/3", 0.3516], ["Zn", "1c", "2/3", "1/3", 0.6082], ["As", "1b", "1/3", "2/3", 0.7359], ["As", "1c", "2/3", "1/3", 0.2401]], "relaxed_in": "r²SCAN", "starting_structure": "a calculated one from the Materials Project"}, "ground_state": {"method": "r²SCAN", "program": "dft", "energy_above_hull_meV_per_atom": 23, "band_gap_eV": 0.56, "magnetic_order": "none"}, "notes_on_the_results": {"notes": ["The gap with spin–orbit coupling is HSE06's, less the 0.06 eV that the coupling takes from the gap in r²SCAN on this structure."]}, "run_times": {"this_property": ["HSE06 single point (5 atoms, 144 k-points): 13 s on 16 vCPUs (AMD EPYC).", "r²SCAN+SOC single point with band energies (5 atoms, 144 k-points, with a search for the band edges over many further k-points): 18 s on 16 vCPUs (AMD EPYC).", "Together these used 8.3 vCPU-minutes.", "Of these, the runs added for a study of the band edges with spin–orbit coupling (methods run: r²SCAN+SOC) used 4.8 vCPU-minutes.", "A calculation may also rest on runs that weren't added for it."]}}